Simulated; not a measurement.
{"formula": "Sr2Ni4InSn3", "space_group": "P-4m2", "property": "optical response and colour of a metal", "method": {"name": "r²SCAN", "program": "dft", "known_error": "In our tests on 21 metals, its reflectance near 633 nm missed the measured one by 4 percentage points in the median, but by 19 to 28 in copper, TiN and AuAl₂, and in an earlier test by 38 in VN."}, "notes": ["The spectrum is that of independent particles, without local fields or spin–orbit coupling. The free electrons' damping isn't calculated, but taken as 0.1 eV. The transitions between bands are smeared by 0.1 eV, and their lifetimes, which would smooth peaks and dips, are left out.", "A reflectance is a flat surface's at normal incidence, and the colour is that of its mirror reflection in daylight. They and ε are means over polarisations. The film is free-standing and has that mean ε, and the sunlight is AM1.5G. The sphere is far smaller than the wavelength, and a value for a range is a mean over photon energy.", "The lowest plasmon is taken as the first energy at which ε₁ rises through zero with an ε₂ under 2, or under 5 if that zero is sharp. The strongest peak of energy loss can lie far higher. Over 8 eV ε₁ often grazes zero, so the plasmon can be many eV wide, and another zero could have counted. Its energy hasn't been tested against measurement."], "structure": {"cell": {"a": 4.499, "c": 10.256}, "sites": [["Sr", "2g", 0, 0.5, 0.2411], ["Ni", "1a", 0, 0, 0], ["Ni", "1b", 0.5, 0.5, 0], ["Ni", "2g", 0, 0.5, 0.6303], ["In", "1c", 0.5, 0.5, 0.5], ["Sn", "1d", 0, 0, 0.5], ["Sn", "2g", 0, 0.5, 0.8812]], "relaxed_in": "r²SCAN", "starting_structure": "a calculated one from the Alexandria database"}, "values": {"unscreened_plasma_energy_of_free_electrons_eV": 4.3, "least_unscreened_plasma_energy_over_polarisations_eV": 3.46, "polarisation_of_plasmon_and_onset": "across c", "lowest_plasmon_eV": 12.4, "interband_onset_eV": null, "reflectance_percent": {"450 nm": 43, "550 nm": 51, "633 nm": 61, "650 nm": 63}, "permittivity_at_633_nm": {"ε1": -7.0, "ε2": 11}, "interband_ε2": {"0.5 eV": 76, "0.75 eV": 39, "1 eV": 27, "1.25 eV": 18, "1.5 eV": 15, "2 eV": 10, "3 eV": 7.0, "5 eV": 5.5}, "plasmonic_quality_−ε1/ε2_at_633_nm": 0.63, "colour_CIELAB": {"L*": 77, "a*": 4, "b*": 10, "C*": 11}, "sunlight_absorbed_by_an_opaque_piece_percent": 38, "daylight_through_a_10_nm_film_percent": 41, "width_of_hyperbolic_range_eV": 0.0, "absorption_of_a_small_sphere_in_water_um2_per_um3": {"400 to 700 nm": 29, "700 to 1350 nm": 6.4}, "mean_interband_ε2_from_800_to_2500_nm": 31}, "ground_state": {"method": "r²SCAN", "program": "dft", "energy_above_hull_meV_per_atom": 36, "magnetic_order": "none"}, "notes_on_the_results": {"notes": ["The free electrons' plasma energy is 4.30 eV (4.7 across c and 3.5 along c). The plasmon is given for light polarised across c, where the crystal conducts best. That polarisation's ε₁ first rises through zero at 3.27 eV, but with an ε₂ of 7.2 that is too damped to count as a plasmon. The lowest zero that is sharp, or has little loss, is the plasmon at 12.40 eV.", "Up to 8 eV, the mean ε₂ of the transitions between bands has local peaks of 8.2 at 4.0 eV and 6.5 at 6.1 eV. For light polarised across c, the ε₂ of the transitions between bands is already over 1 at 0.3 eV, the lowest energy that is looked at, so no onset is given. A clear window, in which it stays under 1 just above the plasmon, is looked for only where the plasmon lies under 5 eV.", "At 633 nm, depending on the polarisation, it reflects 60% across c and 64% along c, a contrast of 4 points.", "The absorption of a small sphere of it in water has no strong, clear peak between 0.5 and 5 eV, but rises to 78 μm² per μm³ by 5 eV. The sphere's plasmon needs ε₁ near −3.5 and a small ε₂.", "From 5.18 eV to 6.04 eV, ε₁ is negative for one polarisation and positive for another, and that is the widest of several such stretches. But to count as hyperbolic it has to be larger in size than ε₂ in both, and no such range is 0.05 eV wide. Within that stretch it comes nearest at 5.39 eV, where ε is −0.49 + 5.1i across c and 0.46 + 4.7i along c."]}, "run_times": {"this_property": ["r²SCAN single point with independent-particle optics (10 atoms, 294 k-points, 147-point k-mesh for the optics, 168 bands, k·p interpolation between the k-points): 2.4 min on 4 vCPUs (AMD EPYC)."]}}